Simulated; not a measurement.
{"material": "amorphous CaGeO₃ on 4H-SiC", "family": "amorphous insulators on GaN and silicon carbide", "design": {"channel": "4H-SiC", "host": "Ca", "guest": "Ge", "share": 0.5, "nitrogen": 0}, "what": "one cell of amorphous CaGeO₃", "formula": "Ca23Ge23O69", "method": "Quenched from the melt with the learned potential PET-MAD, which also gave the vibrations, and relaxed with its cell in r²SCAN (our DFT code). The gap with vibrations is from one snapshot, so its difference from the gap at rest is noisy. A gap is at Γ. It passes over one filled level for every 20 anions, and up to as many empty ones that are spread over fewer than ten atoms. The optical permittivity is from r²SCAN in VASP.", "check_against_measurements": {"summary": "Barriers for holes were compared with 18 photoemission values from three groups, mostly of simple oxides on GaN. A change of insulator within one group's values was 0.63 eV off, against 1.03 eV for predicting no change, but among the metal oxides alone it was hardly better than predicting no change. Barriers for electrons failed the same check (1.6 eV off, no better than no change), and oxynitrides, the interface's own dipole and the other properties are unchecked.", "properties": {"barrier for holes": {"bar": "missed, with an error in a change of 0.63 eV, where 0.5 was allowed and predicting no change gives 1.03", "least_change_taken_as_resolved": "0.65 eV"}}, "failed": {"barrier for electrons": "an error in a change of 1.63 eV, against a bar of 0.50 and 1.60 for predicting no change"}}, "known_limit": "Against 12 measured cases on GaN and SiC, ten of this method's conduction edges were within about 0.8 eV, as often high as low. MgO's was about 3 eV too low, and that of an oxide of Al and Ti 1.5 eV too high. So a change in the barrier for electrons between insulators was no better than predicting none.", "caveats": ["By our own rule, a cell is partly crystallised if its cations' strongest Bragg peak is over half a perfect crystal's. Glassy ones have 0.15 to 0.4 of it, and some lie between.", "The hybrid's gaps of these glasses can miss those of real films by about 2 eV either way. Silica's is 9.9 eV against a measured 8.9 (Afanas'ev and Stesmans, 2000), and MgO's barriers on GaN are 2.3 eV for holes and 0.1 for electrons, against a measured 1.2 and 2.8 (Supardan and colleagues, 2019)."], "quench_ps": 14.4, "partly_crystallised": false, "density_g_cm3": 3.624, "optical_permittivity_zz": 2.929, "gap_ev": {"r2scan": 3.503, "hse06": 4.587, "dielectric_dependent_pbe0": 6.23, "dielectric_dependent_pbe0_with_vibrations": 6.176}, "cations": {"Ca": {"anions_around": 5.87, "median_bond_angstrom": 2.373}, "Ge": {"anions_around": 4.087, "median_bond_angstrom": 1.765}}, "largest_force_left_ev_angstrom": 0.035, "structure_from_learned_potential": {"lattice_angstrom": [[11.945, 0.0, 0.0], [0.0, 11.945, 0.0], [0.0, 0.0, 11.945]], "sites_fractional": [["O", 0.1648, 0.6181, 0.9546], ["Ca", 0.7333, 0.8852, 0.6865], ["O", 0.8909, 0.7656, 0.9484], ["O", 0.6808, 0.738, 0.8077], ["Ca", 0.2571, 0.4252, 0.9457], ["O", 0.0529, 0.9043, 0.8198], ["Ge", 0.68, 0.9157, 0.1981], ["Ge", 0.0078, 0.2702, 0.0473], ["Ge", 0.7869, 0.6843, 0.883], ["O", 0.6398, 0.3, 0.5249], ["O", 0.0926, 0.2036, 0.9401], ["Ca", 0.4855, 0.3966, 0.5723], ["O", 0.6405, 0.1882, 0.7512], ["Ge", 0.5906, 0.9862, 0.97], ["O", 0.7999, 0.9225, 0.4943], ["Ge", 0.321, 0.2325, 0.7521], ["Ca", 0.9785, 0.5025, 0.47], ["Ge", 0.2976, 0.5169, 0.4164], ["O", 0.5668, 0.9662, 0.8235], ["Ge", 0.4874, 0.5896, 0.0419], ["O", 0.6725, 0.8924, 0.0477], ["O", 0.0499, 0.7093, 0.2142], ["O", 0.3429, 0.5594, 0.825], ["O", 0.3026, 0.9846, 0.3571], ["O", 0.8887, 0.7691, 0.6765], ["Ge", 0.9249, 0.9805, 0.4533], ["O", 0.1811, 0.1703, 0.736], ["O", 0.8805, 0.202, 0.0598], ["Ge", 0.0411, 0.7706, 0.3454], ["O", 0.0349, 0.9866, 0.5466], ["O", 0.898, 0.3261, 0.5322], ["Ge", 0.6748, 0.4987, 0.2357], ["O", 0.3805, 0.1585, 0.4895], ["O", 0.3802, 0.5684, 0.536], ["O", 0.3682, 0.5114, 0.0701], ["O", 0.2082, 0.7077, 0.72], ["O", 0.9946, 0.3526, 0.3302], ["Ca", 0.7107, 0.1941, 0.1543], ["Ge", 0.3525, 0.8495, 0.0308], ["O", 0.1699, 0.7785, 0.4199], ["O", 0.2057, 0.4192, 0.2245], ["Ca", 0.2137, 0.619, 0.1562], ["Ca", 0.4919, 0.7383, 0.2737], ["O", 0.7094, 0.401, 0.126], ["Ca", 0.1456, 0.0136, 0.9413], ["Ca", 0.5155, 0.0299, 0.429], ["Ge", 0.3315, 0.2374, 0.3814], ["O", 0.9343, 0.2492, 0.771], ["O", 0.361, 0.279, 0.8837], ["O", 0.5818, 0.1732, 0.3184], ["O", 0.5441, 0.9317, 0.2571], ["Ca", 0.8664, 0.6969, 0.1498], ["O", 0.1339, 0.3918, 0.7995], ["O", 0.3588, 0.7489, 0.1349], ["Ge", 0.0729, 0.2588, 0.7997], ["Ca", 0.5499, 0.3241, 0.8521], ["O", 0.3457, 0.5884, 0.3021], ["O", 0.7887, 0.569, 0.2823], ["O", 0.8464, 0.5739, 0.8016], ["O", 0.5807, 0.6663, 0.4364], ["Ca", 0.2148, 0.5133, 0.6623], ["Ca", 0.016, 0.5224, 0.8726], ["O", 0.1685, 0.5013, 0.4729], ["Ca", 0.3751, 0.0384, 0.191], ["Ca", 0.3908, 0.8849, 0.7182], ["O", 0.5653, 0.9914, 0.608], ["O", 0.4879, 0.7394, 0.6569], ["O", 0.4969, 0.7059, 0.9626], ["O", 0.5692, 0.4868, 0.9614], ["Ge", 0.8907, 0.6253, 0.6636], ["O", 0.7691, 0.0284, 0.2136], ["Ge", 0.2556, 0.6756, 0.8528], ["O", 0.4028, 0.1054, 0.733], ["Ge", 0.4695, 0.6901, 0.5239], ["Ca", 0.532, 0.6111, 0.79], ["O", 0.4542, 0.9608, 0.0235], ["Ge", 0.9017, 0.2616, 0.4061], ["O", 0.0221, 0.5616, 0.6628], ["O", 0.7808, 0.2831, 0.3227], ["O", 0.5899, 0.4118, 0.3201], ["Ca", 0.7668, 0.7118, 0.4264], ["O", 0.181, 0.2323, 0.387], ["Ca", 0.9524, 0.0457, 0.187], ["Ca", 0.7988, 0.1634, 0.8781], ["O", 0.9818, 0.9085, 0.3298], ["Ca", 0.4093, 0.4101, 0.2202], ["O", 0.5836, 0.4454, 0.7171], ["Ca", 0.0757, 0.826, 0.6501], ["O", 0.0811, 0.2134, 0.1679], ["O", 0.9781, 0.9703, 0.0221], ["O", 0.3614, 0.2221, 0.2402], ["O", 0.7733, 0.592, 0.0055], ["Ge", 0.2772, 0.8752, 0.4466], ["O", 0.8067, 0.5605, 0.565], ["O", 0.3697, 0.3821, 0.4084], ["Ge", 0.7136, 0.4566, 0.989], ["O", 0.2511, 0.9472, 0.0759], ["O", 0.9568, 0.6932, 0.4328], ["O", 0.7331, 0.7892, 0.2469], ["O", 0.8185, 0.9739, 0.8345], ["Ge", 0.6447, 0.2842, 0.3841], ["O", 0.6304, 0.1245, 0.9939], ["O", 0.405, 0.7989, 0.4418], ["Ca", 0.7569, 0.3783, 0.6607], ["O", 0.2606, 0.9223, 0.5848], ["O", 0.5637, 0.5821, 0.1748], ["Ca", 0.189, 0.0974, 0.5441], ["O", 0.0245, 0.4107, 0.0245], ["O", 0.3091, 0.8146, 0.8909], ["O", 0.9331, 0.1187, 0.3843], ["Ge", 0.5518, 0.0798, 0.7217], ["O", 0.3295, 0.3377, 0.6553], ["Ge", 0.9302, 0.9067, 0.8994], ["Ge", 0.1239, 0.3115, 0.2722], ["O", 0.7451, 0.3558, 0.8941]]}, "structure_after_r2scan": {"lattice_angstrom": [[12.045, -0.121, 0.03], [-0.121, 11.432, 0.119], [0.03, 0.119, 12.302]], "sites_fractional": [["O", 0.1651, 0.6285, 0.9458], ["Ca", 0.7371, 0.8874, 0.6919], ["O", 0.9003, 0.7617, 0.9466], ["O", 0.6829, 0.7353, 0.8132], ["Ca", 0.2584, 0.4274, 0.9441], ["O", 0.058, 0.9085, 0.8225], ["Ge", 0.684, 0.911, 0.1903], ["Ge", 0.0185, 0.2732, 0.0533], ["Ge", 0.7908, 0.6846, 0.8851], ["O", 0.6244, 0.2922, 0.5135], ["O", 0.1058, 0.2002, 0.9559], ["Ca", 0.4672, 0.3755, 0.5706], ["O", 0.6485, 0.1945, 0.7452], ["Ge", 0.605, 0.9847, 0.9624], ["O", 0.8006, 0.9125, 0.4924], ["Ge", 0.3212, 0.2236, 0.7588], ["Ca", 0.9802, 0.4988, 0.4854], ["Ge", 0.2917, 0.5144, 0.4173], ["O", 0.5855, 0.9652, 0.8196], ["Ge", 0.4721, 0.611, 0.0503], ["O", 0.6782, 0.8844, 0.0443], ["O", 0.0507, 0.7081, 0.2179], ["O", 0.3379, 0.5644, 0.8201], ["O", 0.3203, 0.9813, 0.3414], ["O", 0.8902, 0.774, 0.6839], ["Ge", 0.9237, 0.9798, 0.4528], ["O", 0.1852, 0.1496, 0.7593], ["O", 0.8868, 0.2107, 0.0584], ["Ge", 0.0444, 0.7677, 0.3462], ["O", 0.0265, 0.9985, 0.5485], ["O", 0.8813, 0.3193, 0.5311], ["Ge", 0.6659, 0.5064, 0.2326], ["O", 0.3801, 0.1526, 0.4854], ["O", 0.3781, 0.5639, 0.5335], ["O", 0.3631, 0.5084, 0.0706], ["O", 0.2177, 0.7243, 0.7113], ["O", 0.9905, 0.3567, 0.34], ["Ca", 0.7146, 0.201, 0.1488], ["Ge", 0.3784, 0.8381, 0.0133], ["O", 0.1766, 0.7766, 0.4092], ["O", 0.1999, 0.4272, 0.2415], ["Ca", 0.2097, 0.619, 0.1557], ["Ca", 0.4808, 0.7386, 0.285], ["O", 0.6887, 0.4037, 0.1264], ["Ca", 0.164, 0.9955, 0.9494], ["Ca", 0.5155, 0.0215, 0.4269], ["Ge", 0.3265, 0.2237, 0.3748], ["O", 0.9472, 0.2405, 0.7831], ["O", 0.3633, 0.2783, 0.8816], ["O", 0.5749, 0.1688, 0.3082], ["O", 0.5498, 0.9246, 0.2482], ["Ca", 0.8727, 0.6933, 0.1487], ["O", 0.1392, 0.3898, 0.8039], ["O", 0.3828, 0.7289, 0.1232], ["Ge", 0.0825, 0.2483, 0.8165], ["Ca", 0.5507, 0.3175, 0.856], ["O", 0.3387, 0.5961, 0.3068], ["O", 0.7853, 0.566, 0.2793], ["O", 0.8479, 0.5699, 0.8067], ["O", 0.5803, 0.6708, 0.4382], ["Ca", 0.2149, 0.5137, 0.6632], ["Ca", 0.0183, 0.5233, 0.8733], ["O", 0.1671, 0.4963, 0.4815], ["Ca", 0.3918, 0.0347, 0.1798], ["Ca", 0.377, 0.883, 0.6994], ["O", 0.5688, 0.9925, 0.6061], ["O", 0.4909, 0.7375, 0.6566], ["O", 0.4812, 0.7245, 0.9515], ["O", 0.5577, 0.5052, 0.9628], ["Ge", 0.8895, 0.624, 0.6715], ["O", 0.7709, 0.0313, 0.2027], ["Ge", 0.2542, 0.6865, 0.8441], ["O", 0.4115, 0.1016, 0.7348], ["Ge", 0.472, 0.6888, 0.5275], ["Ca", 0.5281, 0.6087, 0.7907], ["O", 0.4679, 0.9659, 0.0122], ["Ge", 0.8874, 0.263, 0.4047], ["O", 0.0231, 0.5657, 0.6687], ["O", 0.7711, 0.2906, 0.3213], ["O", 0.5787, 0.4185, 0.3178], ["Ca", 0.7687, 0.712, 0.4234], ["O", 0.1765, 0.2219, 0.3877], ["Ca", 0.9527, 0.0424, 0.1865], ["Ca", 0.8029, 0.1723, 0.8821], ["O", 0.9877, 0.9111, 0.3346], ["Ca", 0.4026, 0.4142, 0.2235], ["O", 0.565, 0.4358, 0.7121], ["Ca", 0.0722, 0.8359, 0.6548], ["O", 0.0772, 0.2148, 0.1777], ["O", 0.9901, 0.9653, 0.0261], ["O", 0.3538, 0.22, 0.2369], ["O", 0.7713, 0.596, 0.0088], ["Ge", 0.2774, 0.8829, 0.4406], ["O", 0.8062, 0.5598, 0.5742], ["O", 0.3625, 0.3765, 0.4062], ["Ge", 0.6956, 0.4642, 0.9935], ["O", 0.2736, 0.9232, 0.0765], ["O", 0.9587, 0.6893, 0.4344], ["O", 0.7472, 0.7891, 0.2445], ["O", 0.8245, 0.9763, 0.8437], ["Ge", 0.633, 0.2845, 0.3757], ["O", 0.6399, 0.1301, 0.9883], ["O", 0.4072, 0.8088, 0.4553], ["Ca", 0.7341, 0.3723, 0.6462], ["O", 0.2504, 0.9357, 0.5704], ["O", 0.5599, 0.5965, 0.1727], ["Ca", 0.1795, 0.1183, 0.5595], ["O", 0.047, 0.419, 0.0283], ["O", 0.3081, 0.8303, 0.8809], ["O", 0.92, 0.118, 0.3774], ["Ge", 0.5598, 0.079, 0.7184], ["O", 0.3069, 0.3188, 0.6502], ["Ge", 0.9387, 0.9112, 0.9035], ["Ge", 0.1167, 0.3118, 0.2827], ["O", 0.7318, 0.361, 0.9039]]}, "run_times": ["r²SCAN and HSE06 on the channel's crystal in our DFT code (8 atoms): 8 s on 16 vCPUs (Intel Xeon).", "melt, quench and vibrations of the glass with PET-MAD, 6 runs (115 atoms): 1,063 to 2,208 s each on 4 vCPUs (AMD EPYC, Intel Xeon).", "r²SCAN relaxation of the glass in our DFT code, 6 runs (115 atoms): 209 to 1,863 s each on 16 vCPUs (Intel Xeon).", "levels of the glass in our DFT code, once with HSE06 and twice with dielectric-dependent PBE0, 6 runs (115 atoms): 537 to 1,108 s each on 16 vCPUs (Intel Xeon).", "melt and quench of the insulator on the channel with PET-MAD, 10 runs (285 atoms): 539 to 1,440 s each on 16 vCPUs (AMD EPYC, Intel Xeon).", "r²SCAN relaxation of the stack in our DFT code, 10 runs (381 atoms): 251 to 680 s each on 16 vCPUs (Intel Xeon)."]}